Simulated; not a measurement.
{"series": "Ions by the loss of X from OHX, in the gas", "what_changes": "the ligand X", "about": "These values are gathered from the members' own records, and the series may have further members that aren't given here. A pair of members is compared in the methods that have both. The methods disagree on it if two put it in opposite orders, each by more than any stated margin, and it's otherwise too close to tell if one is within that margin. Signs are counted likewise. A percentage is null where the mean size is within the margin. Agreement between methods doesn't show that they're right.", "quantities": [{"quantity": "the threshold at 0 K of dissociative attachment, with the electron on what is lost, in eV", "methods_and_checks": ["A threshold is the least energy that an electron has to bring for the parts at rest, with no barrier or resonance calculated, and a negative one means that the step gives out energy. Single points in PySCF, in a triple-zeta basis with diffuse functions (quadruple zeta for CCSD(T)), on ωB97X-D3(BJ) structures, with a shared spin–orbit shift and, unless the value is vertical, zero-point energy. A member may never have been made. Each ion has the lowest form that any start reached. Other isomers weren't searched for, and may lie lower. Thresholds of attachment aren't checked against measurements."], "members": [{"member": "e⁻ + H2O → OH + H⁻ (X = H)", "ωB97M-V": 4.23, "PBE0-D3(BJ)": 4.29, "r²SCAN-D4": 4.19, "B2GP-PLYP-D3(BJ)": 4.42, "CCSD(T)": 4.32}, {"member": "e⁻ + HOF → OH + F⁻ (X = F)", "ωB97M-V": -1.3, "PBE0-D3(BJ)": -1.28, "r²SCAN-D4": -1.29, "B2GP-PLYP-D3(BJ)": -1.5, "CCSD(T)": -1.35}, {"member": "e⁻ + HOCl → OH + Cl⁻ (X = Cl)", "ωB97M-V": -1.21, "PBE0-D3(BJ)": -1.21, "r²SCAN-D4": -1.29, "B2GP-PLYP-D3(BJ)": -1.31, "CCSD(T)": -1.22}, {"member": "e⁻ + HOBr → OH + Br⁻ (X = Br)", "ωB97M-V": -1.2, "PBE0-D3(BJ)": -1.22, "r²SCAN-D4": -1.28, "B2GP-PLYP-D3(BJ)": -1.26, "CCSD(T)": -1.19}, {"member": "e⁻ + HOI → OH + I⁻ (X = I)", "ωB97M-V": -0.99, "PBE0-D3(BJ)": -1.02, "r²SCAN-D4": -1.07, "B2GP-PLYP-D3(BJ)": -1.0, "CCSD(T)": -0.93}], "agreement": {"margin": 0.05, "all methods": {"on_each_member's_sign": {"agree": 5, "disagree": 0}, "on_each_pair's_order": {"agree": 7, "disagree": 0, "too_close_to_tell": 3}}, "PBE0-D3(BJ) against ωB97M-V": {"on_each_member's_sign": {"agree": 5, "disagree": 0}, "on_each_pair's_order": {"agree": 9, "disagree": 0, "too_close_to_tell": 1}, "mean_difference": 0.006, "mean_absolute_difference_as_percent_of_the_mean_size": 1.5, "mean_absolute_difference_in_changes_between_members_as_percent_of_their_mean_size": 2.0}, "r²SCAN-D4 against ωB97M-V": {"on_each_member's_sign": {"agree": 5, "disagree": 0}, "on_each_pair's_order": {"agree": 7, "disagree": 0, "too_close_to_tell": 3}, "mean_difference": -0.054, "mean_absolute_difference_as_percent_of_the_mean_size": 3.2, "mean_absolute_difference_in_changes_between_members_as_percent_of_their_mean_size": 2.0}, "B2GP-PLYP-D3(BJ) against ωB97M-V": {"on_each_member's_sign": {"agree": 5, "disagree": 0}, "on_each_pair's_order": {"agree": 9, "disagree": 0, "too_close_to_tell": 1}, "mean_difference": -0.036, "mean_absolute_difference_as_percent_of_the_mean_size": 6.3, "mean_absolute_difference_in_changes_between_members_as_percent_of_their_mean_size": 7.7}, "CCSD(T) against ωB97M-V": {"on_each_member's_sign": {"agree": 5, "disagree": 0}, "on_each_pair's_order": {"agree": 9, "disagree": 0, "too_close_to_tell": 1}, "mean_difference": 0.02, "mean_absolute_difference_as_percent_of_the_mean_size": 2.5, "mean_absolute_difference_in_changes_between_members_as_percent_of_their_mean_size": 3.1}}}, {"quantity": "the threshold at 0 K of dissociative ionisation, in eV", "methods_and_checks": ["A threshold is the least energy that an electron has to bring for the parts at rest, with no barrier or resonance calculated, and a negative one means that the step gives out energy. Single points in PySCF, in a triple-zeta basis with diffuse functions (quadruple zeta for CCSD(T)), on ωB97X-D3(BJ) structures, with a shared spin–orbit shift and, unless the value is vertical, zero-point energy. A member may never have been made. Each ion has the lowest form that any start reached. Other isomers weren't searched for, and may lie lower. The check that follows covers only the members that are marked as within it. On 16 measured thresholds of dissociative ionisation (of halomethanes, three hydrides and three carbonyls), ωB97M-V is off by a mean of 0.25 eV (2.1%), which passes the limit of 3% that was set beforehand, as do its trends."], "members": [{"member": "e⁻ + H2O → OH⁺ + H + 2 e⁻ (X = H)", "ωB97M-V": 17.97, "PBE0-D3(BJ)": 17.83, "r²SCAN-D4": 17.86, "B2GP-PLYP-D3(BJ)": 17.85, "CCSD(T)": 17.96}, {"member": "e⁻ + HOF → OH⁺ + F + 2 e⁻ (X = F)", "ωB97M-V": 15.02, "PBE0-D3(BJ)": 14.9, "r²SCAN-D4": 14.99, "B2GP-PLYP-D3(BJ)": 14.78, "CCSD(T)": 14.92}, {"member": "e⁻ + HOCl → OH⁺ + Cl + 2 e⁻ (X = Cl)", "ωB97M-V": 15.35, "PBE0-D3(BJ)": 15.27, "r²SCAN-D4": 15.28, "B2GP-PLYP-D3(BJ)": 15.13, "CCSD(T)": 15.22}, {"member": "e⁻ + HOBr → OH⁺ + Br + 2 e⁻ (X = Br)", "ωB97M-V": 15.0, "PBE0-D3(BJ)": 15.0, "r²SCAN-D4": 15.04, "B2GP-PLYP-D3(BJ)": 14.9, "CCSD(T)": 14.99}, {"member": "e⁻ + HOI → OH⁺ + I + 2 e⁻ (X = I)", "ωB97M-V": 14.91, "PBE0-D3(BJ)": 14.9, "r²SCAN-D4": 14.93, "B2GP-PLYP-D3(BJ)": 14.84, "CCSD(T)": 14.93}], "agreement": {"margin": 0.05, "all methods": {"on_each_member's_sign": {"agree": 5, "disagree": 0}, "on_each_pair's_order": {"agree": 8, "disagree": 1, "too_close_to_tell": 1}}, "PBE0-D3(BJ) against ωB97M-V": {"on_each_member's_sign": {"agree": 5, "disagree": 0}, "on_each_pair's_order": {"agree": 8, "disagree": 0, "too_close_to_tell": 2}, "mean_difference": -0.07, "mean_absolute_difference_as_percent_of_the_mean_size": 0.4, "mean_absolute_difference_in_changes_between_members_as_percent_of_their_mean_size": 6.0}, "r²SCAN-D4 against ωB97M-V": {"on_each_member's_sign": {"agree": 5, "disagree": 0}, "on_each_pair's_order": {"agree": 9, "disagree": 0, "too_close_to_tell": 1}, "mean_difference": -0.03, "mean_absolute_difference_as_percent_of_the_mean_size": 0.3, "mean_absolute_difference_in_changes_between_members_as_percent_of_their_mean_size": 6.0}, "B2GP-PLYP-D3(BJ) against ωB97M-V": {"on_each_member's_sign": {"agree": 5, "disagree": 0}, "on_each_pair's_order": {"agree": 8, "disagree": 1, "too_close_to_tell": 1}, "mean_difference": -0.15, "mean_absolute_difference_as_percent_of_the_mean_size": 1.0, "mean_absolute_difference_in_changes_between_members_as_percent_of_their_mean_size": 7.1}, "CCSD(T) against ωB97M-V": {"on_each_member's_sign": {"agree": 5, "disagree": 0}, "on_each_pair's_order": {"agree": 8, "disagree": 0, "too_close_to_tell": 2}, "mean_difference": -0.046, "mean_absolute_difference_as_percent_of_the_mean_size": 0.3, "mean_absolute_difference_in_changes_between_members_as_percent_of_their_mean_size": 6.0}}}, {"quantity": "the threshold at 0 K of dissociative attachment, with the electron on what remains, in eV", "methods_and_checks": ["A threshold is the least energy that an electron has to bring for the parts at rest, with no barrier or resonance calculated, and a negative one means that the step gives out energy. Single points in PySCF, in a triple-zeta basis with diffuse functions (quadruple zeta for CCSD(T)), on ωB97X-D3(BJ) structures, with a shared spin–orbit shift and, unless the value is vertical, zero-point energy. A member may never have been made. Each ion has the lowest form that any start reached. Other isomers weren't searched for, and may lie lower. Thresholds of attachment aren't checked against measurements."], "members": [{"member": "e⁻ + H2O → OH⁻ + H (X = H)", "ωB97M-V": 3.29, "PBE0-D3(BJ)": 3.29, "r²SCAN-D4": 3.25, "B2GP-PLYP-D3(BJ)": 3.19, "CCSD(T)": 3.26}, {"member": "e⁻ + HOF → OH⁻ + F (X = F)", "ωB97M-V": 0.34, "PBE0-D3(BJ)": 0.36, "r²SCAN-D4": 0.38, "B2GP-PLYP-D3(BJ)": 0.11, "CCSD(T)": 0.21}, {"member": "e⁻ + HOCl → OH⁻ + Cl (X = Cl)", "ωB97M-V": 0.67, "PBE0-D3(BJ)": 0.74, "r²SCAN-D4": 0.67, "B2GP-PLYP-D3(BJ)": 0.46, "CCSD(T)": 0.52}, {"member": "e⁻ + HOBr → OH⁻ + Br (X = Br)", "ωB97M-V": 0.32, "PBE0-D3(BJ)": 0.47, "r²SCAN-D4": 0.43, "B2GP-PLYP-D3(BJ)": 0.24, "CCSD(T)": 0.29}, {"member": "e⁻ + HOI → OH⁻ + I (X = I)", "ωB97M-V": 0.23, "PBE0-D3(BJ)": 0.37, "r²SCAN-D4": 0.32, "B2GP-PLYP-D3(BJ)": 0.18, "CCSD(T)": 0.23}], "agreement": {"margin": 0.05, "all methods": {"on_each_member's_sign": {"agree": 5, "disagree": 0}, "on_each_pair's_order": {"agree": 8, "disagree": 1, "too_close_to_tell": 1}}, "PBE0-D3(BJ) against ωB97M-V": {"on_each_member's_sign": {"agree": 5, "disagree": 0}, "on_each_pair's_order": {"agree": 8, "disagree": 0, "too_close_to_tell": 2}, "mean_difference": 0.076, "mean_absolute_difference_as_percent_of_the_mean_size": 7.8, "mean_absolute_difference_in_changes_between_members_as_percent_of_their_mean_size": 6.5}, "r²SCAN-D4 against ωB97M-V": {"on_each_member's_sign": {"agree": 5, "disagree": 0}, "on_each_pair's_order": {"agree": 9, "disagree": 0, "too_close_to_tell": 1}, "mean_difference": 0.04, "mean_absolute_difference_as_percent_of_the_mean_size": 5.8, "mean_absolute_difference_in_changes_between_members_as_percent_of_their_mean_size": 6.0}, "B2GP-PLYP-D3(BJ) against ωB97M-V": {"on_each_member's_sign": {"agree": 5, "disagree": 0}, "on_each_pair's_order": {"agree": 8, "disagree": 1, "too_close_to_tell": 1}, "mean_difference": -0.134, "mean_absolute_difference_as_percent_of_the_mean_size": 13.8, "mean_absolute_difference_in_changes_between_members_as_percent_of_their_mean_size": 7.6}, "CCSD(T) against ωB97M-V": {"on_each_member's_sign": {"agree": 5, "disagree": 0}, "on_each_pair's_order": {"agree": 8, "disagree": 0, "too_close_to_tell": 2}, "mean_difference": -0.068, "mean_absolute_difference_as_percent_of_the_mean_size": 7.0, "mean_absolute_difference_in_changes_between_members_as_percent_of_their_mean_size": 6.2}}}]}